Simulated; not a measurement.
{"formula": "Na4CaP6O18", "space_group": "C2/c", "property": "band gap", "method": {"name": "HSE06, without phonons or spin–orbit coupling, but for the values that name the coupling", "program": "dft"}, "structure": {"cell": {"a": 13.076, "b": 8.104, "c": 13.951, "beta": 95.87}, "sites": [["Na", "8f", 0.1642, 0.1219, 0.4681], ["Na", "8f", 0.1668, 0.3721, 0.9156], ["Ca", "4e", 0, 0.8774, 0.25], ["P", "8f", 0.0852, 0.1918, 0.1122], ["P", "8f", 0.0922, 0.4533, 0.6168], ["P", "8f", 0.2292, 0.3576, 0.253], ["O", "8f", 0.0009, 0.073, 0.1255], ["O", "8f", 0.0128, 0.3281, 0.6336], ["O", "8f", 0.0331, 0.3719, 0.1015], ["O", "8f", 0.1536, 0.1628, 0.0352], ["O", "8f", 0.153, 0.2088, 0.2153], ["O", "8f", 0.1599, 0.4287, 0.5389], ["O", "8f", 0.1591, 0.4846, 0.7187], ["O", "8f", 0.1776, 0.1466, 0.8007], ["O", "8f", 0.2398, 0.3583, 0.3596]], "relaxed_in": "r²SCAN", "starting_structure": "a measured one from the Crystallography Open Database"}, "values": {"band_gap_eV": 7.36, "gap_type": "direct", "valence_top_at": "Γ", "conduction_bottom_at": "Γ", "least_direct_gap_eV": 7.36, "band_gap_with_spin_orbit_eV": 7.36}, "ground_state": {"method": "r²SCAN", "program": "dft", "energy_above_hull_meV_per_atom": 6, "band_gap_eV": 6.21, "magnetic_order": "none"}, "notes_on_the_results": {"notes": ["Spin–orbit coupling doesn't change the gap in r²SCAN on this structure, and so is taken not to change HSE06's."], "on_the_method": {"known_error": "In our tests on 19 crystals other than halides to which it gave over 6 eV, HSE06 missed the measured gap, mostly an edge of absorption, by 0.65 eV on average, and was usually too narrow."}}, "run_times": {"this_property": ["HSE06 single point with band energies (58 atoms, 9 k-points, bands at 5 k-points): 45 s on 16 vCPUs (AMD EPYC).", "r²SCAN+SOC single point with band energies (58 atoms, 18 k-points, with a search for the band edges over many further k-points): 53 s on 16 vCPUs (AMD EPYC).", "Together these used 26 vCPU-minutes.", "Of these, the runs added for a study of the band edges with spin–orbit coupling (methods run: r²SCAN+SOC) used 14 vCPU-minutes.", "A calculation may also rest on runs that weren't added for it."]}}